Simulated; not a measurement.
{"formula": "SrAg2SiS4", "space_group": "I222", "property": "point defect", "of": {"defect": "La on Sr's site"}, "method": {"name": "DD-RSH-CAM supercell at one k-point, with the atoms held where r²SCAN left them after a search in PBEsol, and corrected for its size", "program": "VASP 6.6.1, with our DFT code for the band gap and the permittivities, and pydefect 0.10.1 for the correction", "known_error": "Seventeen donors' levels were 0.19 eV from measured ones on average, but the six deeper than 0.1 eV were 0.4 off and the worst 1.7."}, "notes": ["Charges from +1 to −3 were calculated, in a supercell of 48 atoms whose images lie 10.2 Å apart. There, at one mean-value k-point, away from Γ, VASP relaxed 20 defect structures with PBEsol, and then, with r²SCAN, the best at each charge that the defect held. A relaxation stops, often at its first step in the second functional, once it is predicted to gain under 4 meV more in the first or 8 meV in the second, and that gain is counted. One that runs out of steps may have up to 50 meV left. The size correction (after Kumagai and Oba) uses a static permittivity of 10.4 to 14.7 by axis.", "VASP then ran DD-RSH-CAM on six of the defect's structures and on the perfect cell, with the atoms held. Those are the states that were stable in r²SCAN or might become so, with any other spin that lay lowest in PBEsol but that neither of the two could hold, and the hybrid hasn't tested any other charge. The valence-band top is the perfect cell's highest level, moved by r²SCAN's step from its k-point to the true top, and the gap of 2.3 eV is DD-RSH-CAM's by our DFT code. DD-RSH-CAM's share of exact exchange falls from 100% at short range to 17% at long range, which is the inverse of the crystal's electronic permittivity, and is half way between at 0.4 Å.", "Only the nearest neighbours are listed, so longer bonds may be left out.", "The remaining notes are on the crystal's structure and ground state.", "r²SCAN puts Cu's and Ag's filled d levels too high, so such a compound's gap is typically 0.6 to 1.1 eV too narrow, and can close."], "caution": "Some of these results are doubtful; see the notes after them.", "structure": {"cell": {"a": 6.747, "b": 6.841, "c": 7.626}, "sites": [["Ag", "4i", 0, 0, 0.2966], ["Sr", "2b", 0.5, 0, 0], ["Si", "2d", 0, 0.5, 0], ["S", "8k", 0.1827, 0.3164, 0.8422]], "relaxed_in": "r²SCAN", "starting_structure": "a calculated one, made by putting other elements into a structure from the Materials Project or the Crystallography Open Database and relaxing it with the learned potential PET-OMat"}, "values": {"host_band_gap_eV": 2.26, "stable_charges": null, "transition_levels": [{"charges": "+1/0", "above_valence_band_eV": null, "below_conduction_band_eV": null}, {"charges": "0/-1", "above_valence_band_eV": null, "below_conduction_band_eV": null}]}, "ground_state": {"method": "r²SCAN", "program": "our DFT code", "energy_above_hull_meV_per_atom": 0, "magnetic_order": "none"}, "notes_on_the_results": {"notes": ["The study in r²SCAN has these doubts. At a charge of 0 the electron settles on La, whose empty 4f levels r²SCAN puts too low, so that charge's energy and levels aren't settled. Whether a charge more negative than 0 is stable isn't known, since that turns on an energy that this method can't give. The hybrid ran only on its structures, so a level beside a charge of 0 isn't settled here either.", "As the Fermi level rises through the gap, the defect's charge seems to go from +1 to 0, then −1. (+1/0) isn't settled, and came out 1.86 eV above the valence-band top and 0.40 eV below the conduction-band bottom. (0/−1) isn't settled, and came out 1.91 eV above the valence-band top and 0.34 eV below the conduction-band bottom.", "Counting from the valence-band top, the study from r²SCAN's energies, in HSE06's gap of 1.7 eV, has (+1/0) at 1.14 eV; (0/−1) unsettled at 1.66 eV. That puts (+1/0) 0.56 eV below HSE06's conduction-band bottom. That study's energy at a charge of 0 isn't plain r²SCAN's, whose self-interaction tends to spread a carrier. The trapped electron's energy is taken from its orbital, as calculated in the same structure without that carrier. Not all of that study's levels are settled.", "At a charge of +1, it has 8 S at 3.02 to 3.21 Å, 4 Ag at 3.74 to 3.85 Å and 2 Si at 3.76 Å, where Sr had 8 S at 3.15 to 3.27 Å, 4 Ag at 3.76 Å and 2 Si at 3.81 Å. At a charge of 0, with one unpaired electron and 67% of the atoms' spin on one La and two Ag, it has 8 S at 3.01 to 3.60 Å, 6 Ag at 3.40 to 3.88 Å and 2 Si at 3.75 Å, where Sr had 8 S at 3.15 to 3.27 Å, 4 Ag at 3.76 Å and 2 Si at 3.81 Å, and lies 0.4 Å off the site, and 2 Ag atoms have moved 0.9 Å off their sites. At a charge of −1, it has 6 S at 2.99 to 3.17 Å, 6 Ag at 3.19 to 3.90 Å and 2 Si at 3.77 Å, where Sr had 8 S at 3.15 to 3.27 Å, 4 Ag at 3.76 Å and 2 Si at 3.81 Å (of which 2 S are now 3.89 to 3.92 Å away), and lies 0.7 Å off the site, and 2 Ag atoms have moved 0.9 to 1.0 Å off their sites.", "With self-interaction taken out, the study in r²SCAN traps an electron 0.56 eV from the conduction-band bottom, at a charge of 0. Methods can differ by half an eV or more on such a carrier, even on one structure.", "At a charge of −3 at least one starting structure didn't settle, or rearranged the whole cell, and is left out. Where La has a partly filled d or f shell, its levels are less sure, since its structures and spins come from semilocal functionals, and a hybrid too can misplace such a shell."]}, "run_times": {"this_property": ["Our DFT code, r²SCAN DFPT permittivity and Born charges with their ground state (8 atoms, 96 k-points, further k-points of its own for the field's response): 23 s on 16 vCPUs (AMD EPYC).", "Our DFT code, RPA@r²SCAN dielectric matrix at one q-point with its ground state (8 atoms, 4 k-points, 734 empty bands, 150 eV screening cutoff): 13 s on 16 vCPUs (AMD EPYC).", "Our DFT code, DD-RSH-CAM single point (8 atoms, 96 k-points): 13 min on 16 vCPUs (AMD EPYC).", "Our DFT code, r²SCAN single point (8 atoms, 4×4×4 k-mesh): 5 s on 4 vCPUs (AMD EPYC).", "Our DFT code, HSE06 single point (8 atoms, 96 k-points): 4.3 min on 16 vCPUs (AMD EPYC).", "Our DFT code, r²SCAN single point with band energies (8 atoms, 108 k-points, bands at 4 k-points): 11 s on 4 vCPUs (AMD EPYC).", "Our DFT code, r²SCAN DFPT Γ-point phonons, permittivity and Born charges with their ground state (8 atoms, 96 k-points, further k-points of its own for the field's response): 96 s on 4 vCPUs (Intel Xeon Platinum 8488C).", "pydefect, finite-size charge corrections, 33 runs: 2 to 5 s each on 4 vCPUs (AMD EPYC), summing to 87 s.", "Its runs, timed or not, include those on the perfect crystal, and the semilocal search for the defect's structures."]}}